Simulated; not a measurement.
{"formula": "La7Ni16", "space_group": "I-42m", "property": "electron–phonon coupling and superconductivity", "method": {"name": "Harmonic phonons and their coupling to the electrons by linear response in r²SCAN, without spin–orbit coupling, and then the isotropic Eliashberg equations, with an assumed μ* of 0.13, the conventional value (arXiv:cond-mat/9604124), which we take at the phonons' root mean square energy", "program": "dft", "known_error": "In our tests on 39 superconductors it gave 0.3 to 5.5 times the measured transition temperature, and typically 1.3 times, on 20 its λ was typically 1.5 times the value inferred from experiment, and a few metals that hardly superconduct, or don't, got transitions of up to 12 K."}, "notes": ["The mesh of phonons stands for a supercell 14 Å wide. The electrons' smearing of 0.4 eV, with which the phonons were calculated, can hide a weak charge-density wave. For the sums over the Fermi surface, the phonons and their coupling were interpolated onto a much denser mesh.", "In our test, V and two compounds of Ni got three to five times their measured transitions, and other crystals that are rich in V, Cr or Ni may too.", "A transition temperature of zero means that none was found down to 0.1 K.", "Our own script gets the gap at 0 K, which is Δ and not 2Δ, from the isotropic transition by Mitrović's fit, the coherence length from that gap, and the penetration depth from λ and the plasma energy, as means over directions for a crystal without defects."], "caution": "Some of these results are doubtful; see the notes after them.", "values": {"electron_phonon_coupling_lambda": 0.42, "lambda_by_the_element_that_moves": {"La": 0.21, "Ni": 0.21}, "three_lowest_branches_share_of_lambda_percent": 18, "most_strongly_coupled_share_of_the_zone_that_gives_half_of_lambda_percent": 48, "superconducting_temperature_K": 0.26, "superconducting_temperature_at_other_mu_star_K": {"0.10": 0.57, "0.16": 0}, "superconducting_temperature_anisotropic_K": 0.34, "superconducting_temperature_by_mcmillans_formula_K": 0.32, "superconducting_temperature_by_allen_and_dynes_formula_K": 0.33, "superconducting_gap_meV": 0.04, "london_penetration_depth_nm": 130, "coherence_length_nm": 650, "sommerfeld_coefficient_with_phonon_enhancement_mJ_per_K2_per_mol_of_formula_units": 50, "states_of_both_spins_at_fermi_level_per_eV_per_atom": 0.64, "plasma_energy_eV": 1.8, "root_mean_square_fermi_speed_1e6_m_per_s": 0.18, "coupling_weighted_logarithmic_mean_phonon_energy_meV": 10, "coupling_weighted_root_mean_square_phonon_energy_meV": 14, "lambda_times_mean_square_phonon_energy_meV2": 77, "phonon_energy_below_which_half_of_lambda_lies_meV": 11, "highest_phonon_energy_meV": 31}, "structure": {"cell": {"a": 7.272, "c": 14.36}, "sites": [["La", "2a", 0, 0, 0], ["La", "4d", 0, 0.5, 0.25], ["La", "8i", 0.1963, 0.1963, 0.3971], ["Ni", "8i", 0.1182, 0.1182, 0.1852], ["Ni", "8i", 0.1383, 0.1383, 0.6985], ["Ni", "16j", 0.1177, 0.3684, 0.0655]], "relaxed_in": "r²SCAN", "starting_structure": "a measured one from the Crystallography Open Database"}, "ground_state": {"method": "r²SCAN", "program": "dft", "energy_above_hull_meV_per_atom": 0, "magnetic_order": "none"}, "notes_on_the_results": {"notes": ["The density of states is averaged over much less than 0.1 eV, and a mean over that range differs from it.", "The anisotropic transition temperature is from equations that let the gap vary over the Fermi surface, and follow the density of states away from the Fermi level. At a quarter of that temperature, the middle 90% of the states at the Fermi level have gaps of 0.040 to 0.062 meV, a spread of 42% of their mean. With a transition under 1 K, that spread is unsure, and isn't among the values.", "With an eighth of the points on the mesh for the Fermi surface, λ comes out within 1%, and the transition within 0.1 K. The full mesh's density of states is within 3% of the converged one. The phonons' own mesh wasn't refined. The phonons were calculated directly at none of the wavevectors that would double the primitive cell, so an instability there could be missed."]}, "run_times": {"this_property": ["r²SCAN single point (23 atoms, 32 k-points): 22 s on 4 vCPUs (AMD EPYC).", "r²SCAN single point (23 atoms, 245 k-points): 24 s on 16 vCPUs (AMD EPYC).", "r²SCAN relaxation (23 atoms, 5×5×5 k-mesh, 2 steps): 19 s on 16 vCPUs (AMD EPYC).", "r²SCAN DFPT electron–phonon coupling with its ground state, Boltzmann resistivity and Eliashberg equations (23 atoms, 72 k-points, 9-point q-mesh, 1,944-point fine k- and q-mesh): 1.9 h on 60 vCPUs (Intel Xeon).", "Together these used 113 vCPU-hours."]}}